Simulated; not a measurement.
{"formula": "La2Ti2O7", "space_group": "C2/m", "property": "phonon spectrum", "method": {"name": "harmonic phonons by finite displacements in r²SCAN", "program": "The DFT code for the forces and phonopy 4.13 for the interpolation, with our own scripts for the force constants and sums", "known_error": "In our tests of r²SCAN on insulators without moments, the highest optical frequency at Γ, without any longitudinal shift, was typically 1.3% from the measured one (91 crystals) and the entropy at 298 K 1.2% (62), with nine in ten within about 6 and 4%, but one soft polar mode was 30% too low."}, "notes": ["The force constants are from frozen waves at 6 distinct wavevectors, on a superlattice that is at least 10 Å across.", "The LO–TO splitting is from Born charges and ε∞ found by perturbation theory with r²SCAN.", "The optical frequencies at Γ are without the shift of the longitudinal modes.", "The sums over the modes are given whether or not the crystal survives to each temperature, and leave out anharmonicity and thermal expansion.", "An instability between the calculated wavevectors could be missed, as could a weak one to a uniform strain.", "The Debye temperature is that of a Debye spectrum with the same mean frequency, and can lie far from the usual one, which rests on the sound waves.", "Wavevectors q are in the reciprocal axes of the conventional cell. After ≡ comes the shortest equivalent one.", "The remaining notes are on the crystal's structure and ground state.", "In a wide-gap oxide of Ti, V, Nb, Ta, Mo or W, the gap in r²SCAN is typically 0 to 15% below the measured edge of absorption, by our tests."], "caution": "Some of these results are doubtful; see the notes after them.", "values": {"has_imaginary_modes": false, "highest_frequency_cm-1": 900, "optical_frequencies_at_gamma_cm-1": [77, 114, 120, 128, 130, 163, 163, 168, 186, 216, 240, 253, 268, 274, 287, 314, 325, 335, 348, 354, 371, 456, 494, 626, 636, 643, 675, 684, 793, 846], "highest_longitudinal_frequency_at_gamma_cm-1": 900, "frequencies_at_zone_boundary_cm-1": {"q = (1, 0, 1/2) ≡ (0, 1, 1/2)": [34, 61, 83, 89, 94, 122, 123, 128, 152, 158, 178, 206, 213, 248, 249, 251, 254, 288, 311, 337, 339, 352, 387, 407, 444, 470, 632, 652, 662, 710, 760, 783, 853], "q = (1/2, 1/2, 0)": [35, 71, 81, 82, 89, 131, 137, 140, 146, 150, 187, 197, 219, 232, 255, 274, 291, 316, 318, 319, 336, 357, 364, 407, 410, 471, 633, 645, 673, 727, 764, 786, 882], "q = (0, 0, 1/2)": [45, 79, 83, 87, 100, 128, 135, 154, 172, 174, 177, 212, 218, 240, 251, 253, 254, 300, 306, 331, 341, 354, 373, 380, 459, 460, 646, 652, 657, 663, 778, 834, 860], "q = (1/2, 1/2, 1/2)": [48, 72, 73, 93, 114, 117, 130, 134, 157, 164, 168, 194, 212, 218, 244, 284, 293, 295, 322, 336, 342, 343, 389, 394, 437, 442, 633, 651, 652, 713, 782, 785, 864], "q = (1, 0, 0) ≡ (0, 1, 0)": [56, 85, 87, 103, 115, 120, 138, 146, 170, 180, 186, 198, 221, 240, 249, 259, 295, 310, 310, 328, 339, 364, 372, 376, 384, 478, 632, 634, 657, 725, 787, 803, 855]}, "dispersion_cm-1": {"(ζ, 0, 0)": {"ζ = 0": [0, 0, 0, 77, 116, 120, 128, 130, 163, 168, 178, 187, 216, 240, 253, 268, 282, 304, 314, 325, 335, 348, 354, 434, 456, 494, 636, 638, 675, 684, 764, 793, 895], "ζ = 1/2*": [62, 66, 71, 84, 94, 124, 133, 136, 146, 161, 173, 186, 221, 242, 253, 279, 291, 315, 327, 331, 335, 347, 358, 401, 438, 461, 636, 641, 666, 745, 749, 784, 884], "ζ = 1": [56, 85, 87, 103, 115, 120, 138, 146, 170, 180, 186, 198, 221, 240, 249, 259, 295, 310, 310, 328, 339, 364, 372, 376, 384, 478, 632, 634, 657, 725, 787, 803, 855]}, "(0, ζ, 0)": {"ζ = 0": [0, 0, 0, 77, 114, 128, 130, 130, 163, 163, 168, 187, 216, 253, 268, 274, 287, 293, 314, 325, 335, 354, 360, 371, 456, 495, 626, 643, 675, 684, 793, 814, 846], "ζ = 1/2*": [26, 58, 67, 87, 119, 125, 135, 149, 153, 171, 187, 200, 206, 250, 255, 264, 286, 297, 316, 332, 338, 346, 367, 369, 436, 481, 622, 644, 672, 701, 791, 810, 851], "ζ = 1": [56, 85, 87, 103, 115, 120, 138, 146, 170, 180, 186, 198, 221, 240, 249, 259, 295, 310, 310, 328, 339, 364, 372, 376, 384, 478, 632, 634, 657, 725, 787, 803, 855]}, "(0, 0, ζ)": {"ζ = 0": [0, 0, 0, 77, 115, 120, 128, 130, 163, 163, 168, 216, 240, 240, 253, 268, 276, 299, 314, 325, 335, 348, 354, 371, 456, 494, 628, 636, 675, 684, 793, 826, 859], "ζ = 1/4*": [37, 52, 76, 77, 96, 113, 142, 155, 157, 162, 177, 214, 235, 246, 247, 262, 264, 299, 307, 335, 340, 346, 356, 376, 458, 481, 632, 643, 668, 677, 785, 831, 860], "ζ = 1/2": [45, 79, 83, 87, 100, 128, 135, 154, 172, 174, 177, 212, 218, 240, 251, 253, 254, 300, 306, 331, 341, 354, 373, 380, 459, 460, 646, 652, 657, 663, 778, 834, 860]}}, "density_of_states": {"bin_width_cm-1": 50, "percent_of_modes": [2, 10, 12, 10, 9, 9, 12, 8, 4, 3, 0, 0, 5, 5, 2, 5, 1, 3]}, "mean_frequency_cm-1": 337, "mean_frequency_by_element_cm-1": {"La": 132, "Ti": 375, "O": 384}, "debye_temperature_of_the_mean_frequency_K": 646, "widest_gap_cm-1": 127, "branch_groups": [{"branches": 26, "range_cm-1": [0, 495], "kinetic_energy_percent": {"O": 60, "La": 23, "Ti": 17}}, {"branches": 7, "range_cm-1": [622, 900], "kinetic_energy_percent": {"O": 75, "Ti": 24}}], "zero_point_energy_meV_per_atom": 62.6, "vibrational_free_energy_meV_per_atom": {"50 K": 62, "100 K": 60, "200 K": 48, "298 K": 29, "600 K": -68, "1000 K": -252}, "vibrational_entropy_J_per_K_mol_atoms": {"50 K": 2.2, "100 K": 6.7, "200 K": 15.6, "298 K": 22.7, "600 K": 37.8, "1000 K": 49.9}, "isochoric_heat_capacity_J_per_K_mol_atoms": {"50 K": 4.1, "100 K": 9.5, "200 K": 16.1, "298 K": 19.5, "600 K": 23.2, "1000 K": 24.3}, "isochoric_specific_heat_at_298_K_J_per_g_K": 0.441, "mean_on_site_force_constant_N_per_m": {"La": 191, "Ti": 544, "O": 189}, "rms_displacement_along_one_axis_at_298_K_Å": null, "rms_displacement_along_one_axis_at_0_K_Å": null, "rms_displacement_by_axis_at_298_K_Å": null}, "structure": {"cell": {"a": 7.484, "b": 9.592, "c": 5.157, "beta": 101.18}, "sites": [["La", "4g", 0, 0.3005, 0], ["Ti", "4i", 0.2292, 0, 0.418], ["O", "2c", 0, 0, 0.5], ["O", "4i", 0.3955, 0, 0.725], ["O", "8j", 0.2437, 0.1552, 0.2221]], "relaxed_in": "r²SCAN", "starting_structure": "a calculated one from the Alexandria database"}, "ground_state": {"method": "r²SCAN", "program": "dft", "energy_above_hull_meV_per_atom": 88, "magnetic_order": "none"}, "notes_on_the_results": {"notes": ["No mode is imaginary at the wavevectors that were calculated. Between them the interpolation dips to 8i cm⁻¹ in a few modes, which is probably its own error.", "The zone's boundary is listed only where a wave doubles the cell. The softest mode there has 69% of its kinetic energy on La, 17% on O and 14% on Ti. La moves furthest.", "The displacements are unsettled and may be far off, and the sums at 50 to 200 K are less sure than the rest, since they rest on the longest waves, which the interpolation makes too soft.", "The dispersion's lines are in the reciprocal axes of the conventional cell, and run from Γ up to the wave that doubles the primitive cell. A point with * is interpolated, which is least sure for the lowest branches, and can make a real mode imaginary. At ζ = 0 the longitudinal modes have their shift for that direction. Here the interpolation may well make the lowest modes too soft.", "The remaining notes are on the crystal's structure and ground state.", "The crystal lies 88 meV per atom above another structure of this formula, a measured one (COD 1001022) in space group P2_1."]}, "run_times": {"this_property": ["r²SCAN single point, 90 runs: from 10 s (11 atoms, 64 k-points) to 43 s (22 atoms, 32 k-points) on 4 vCPUs (AMD EPYC), summing to 43 min.", "r²SCAN DFPT permittivity and Born charges with their ground state (11 atoms, 48 k-points, further k-points of its own for the field's response): 13 s on 16 vCPUs (AMD EPYC).", "phonopy, phonon spectrum and thermal properties from given force constants (11 atoms): 3 s on 4 vCPUs (AMD EPYC).", "phonopy, phonon density of states from given force constants (11 atoms): 2 s on 4 vCPUs (AMD EPYC).", "phonopy, phonon dispersion from given force constants (11 atoms): 1 s on 4 vCPUs (AMD EPYC).", "Together these used 2.9 vCPU-hours."]}}